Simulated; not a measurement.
{"formula": "Ag3NbSe2S2", "space_group": "Cmm2", "property": "band gap", "method": {"name": "HSE06, without phonons or spin–orbit coupling, but for the values that name the coupling", "program": "dft", "known_error": "In our tests on nine compounds of Cu with an early transition metal, HSE06 was usually too wide, by 0.3 eV on average, and in two such oxides of Ag it was within 0.25."}, "notes": ["Coordinates of k are in the reciprocal axes of the conventional cell."], "structure": {"cell": {"a": 8.347, "b": 8.773, "c": 6.051}, "sites": [["Ag", "2a", 0, 0, 0], ["Ag", "4c", 0.25, 0.25, 0.4981], ["Nb", "2a", 0, 0, 0.4995], ["Se", "4d", 0.2452, 0, 0.7348], ["S", "4e", 0, 0.2163, 0.2748]], "relaxed_in": "r²SCAN+rVV10", "starting_structure": "a calculated one from the Open Quantum Materials Database"}, "values": {"band_gap_eV": 2.28, "gap_type": "indirect", "valence_top_at": "zone-boundary point k = (0, 1, 0.5)", "conduction_bottom_at": "zone-boundary point k = (0, 0, 0.5)", "least_direct_gap_eV": 2.69, "least_direct_gap_at": "zone-boundary point k = (0, 1, 0.5)", "band_gap_with_spin_orbit_eV": 2.27}, "ground_state": {"method": "r²SCAN+rVV10", "program": "dft", "energy_above_hull_meV_per_atom": 60, "band_gap_eV": 1.65, "magnetic_order": "none"}, "notes_on_the_results": {"notes": ["The gap with spin–orbit coupling is HSE06's, less the 0.01 eV that the coupling takes from the gap in r²SCAN on this structure."]}, "run_times": {"this_property": ["HSE06 single point with band energies (8 atoms, 54 k-points, bands at 5 k-points): 26 s on 16 vCPUs (AMD EPYC).", "r²SCAN single point, 2 runs (8 atoms): 8 s (48 k-points) and 15 s (180 k-points) on 4 vCPUs (AMD EPYC).", "r²SCAN single point with band energies, 3 runs (8 atoms, 48 k-points): from 15 s (bands at 7 k-points) to 20 s (bands at 70 k-points) on 4 vCPUs (AMD EPYC), summing to 52 s.", "r²SCAN+SOC single point with band energies (8 atoms, 48 k-points, with a search for the band edges over many further k-points): 31 s on 16 vCPUs (AMD EPYC).", "Together these used 20 vCPU-minutes.", "Of these, the runs added for a study of the band edges with spin–orbit coupling (methods run: r²SCAN, r²SCAN+SOC) used 13 vCPU-minutes.", "A calculation may also rest on runs that weren't added for it."]}}